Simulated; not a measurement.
{"formula": "LaNi2RuGa4", "space_group": "R-3m", "property": "optical response and colour of a metal", "method": {"name": "r²SCAN", "program": "dft", "known_error": "In our tests on 21 metals, its reflectance near 633 nm missed the measured one by 4 percentage points in the median, but by 19 to 28 in copper, TiN and AuAl₂, and in an earlier test by 38 in VN."}, "notes": ["The spectrum is that of independent particles, without local fields or spin–orbit coupling. The free electrons' damping isn't calculated, but taken as 0.1 eV. The transitions between bands are smeared by 0.1 eV, and their lifetimes, which would smooth peaks and dips, are left out.", "A reflectance is a flat surface's at normal incidence, and the colour is that of its mirror reflection in daylight. They and ε are means over polarisations. The film is free-standing and has that mean ε, and the sunlight is AM1.5G. The sphere is far smaller than the wavelength, and a value for a range is a mean over photon energy.", "r²SCAN misplaces the f levels of La, so the transitions from or to them are unreliable.", "The lowest plasmon is taken as the first energy at which ε₁ rises through zero with an ε₂ under 2, or under 5 if that zero is sharp. The strongest peak of energy loss can lie far higher. Over 8 eV ε₁ often grazes zero, so the plasmon can be many eV wide, and another zero could have counted. Its energy hasn't been tested against measurement."], "values": {"unscreened_plasma_energy_of_free_electrons_eV": 4.0, "least_unscreened_plasma_energy_over_polarisations_eV": 2.43, "polarisation_of_plasmon_and_onset": "across c", "lowest_plasmon_eV": 14.25, "interband_onset_eV": null, "reflectance_percent": {"450 nm": 49, "550 nm": 48, "633 nm": 51, "650 nm": 51}, "permittivity_at_633_nm": {"ε1": 0.55, "ε2": 17}, "interband_ε2": {"0.5 eV": 20, "0.75 eV": 27, "1 eV": 34, "1.25 eV": 23, "1.5 eV": 22, "2 eV": 17, "3 eV": 11, "5 eV": 9.4}, "colour_CIELAB": {"L*": 76, "a*": 0, "b*": 1, "C*": 1}, "sunlight_absorbed_by_an_opaque_piece_percent": 46, "daylight_through_a_10_nm_film_percent": 28, "width_of_hyperbolic_range_eV": 0.0, "absorption_of_a_small_sphere_in_water_um2_per_um3": {"400 to 700 nm": 17, "700 to 1350 nm": 5.7}, "mean_interband_ε2_from_800_to_2500_nm": 26}, "structure": {"cell": {"a": 4.093, "c": 27.396}, "sites": [["La", "3a", 0, 0, 0], ["Ni", "6c", 0, 0, 0.228], ["Ru", "3b", 0, 0, 0.5], ["Ga", "6c", 0, 0, 0.1318], ["Ga", "6c", 0, 0, 0.4074]], "relaxed_in": "r²SCAN", "starting_structure": "a calculated one from the Alexandria database"}, "ground_state": {"method": "r²SCAN", "program": "dft", "energy_above_hull_meV_per_atom": 67, "magnetic_order": "none"}, "notes_on_the_results": {"notes": ["The free electrons' plasma energy is 4.00 eV (4.6 across c and 2.4 along c). The plasmon is given for light polarised across c, where the crystal conducts best. That polarisation's ε₁ first rises through zero at 0.76 eV, but with an ε₂ of 34 that is too damped to count as a plasmon. The lowest zero that is sharp, or has little loss, is the plasmon at 14.25 eV.", "Up to 8 eV, the mean ε₂ of the transitions between bands has local peaks of 36 at 0.9 eV and 10 at 4.8 eV. For light polarised across c, the ε₂ of the transitions between bands is already over 1 at 0.3 eV, the lowest energy that is looked at, so no onset is given. A clear window, in which it stays under 1 just above the plasmon, is looked for only where the plasmon lies under 5 eV.", "At 633 nm, by axis, ε is −0.86 + 19i across c and 3.4 + 14i along c. Depending on the polarisation, it reflects 54% across c and 44% along c, a contrast of 10 points.", "The absorption of a small sphere of it in water has no strong, clear peak between 0.5 and 5 eV, but rises to 48 μm² per μm³ by 5 eV. The sphere's plasmon needs ε₁ near −3.5 and a small ε₂.", "From 1.66 eV to 3.50 eV, ε₁ is negative for one polarisation and positive for another, and that is the widest of several such stretches. But to count as hyperbolic it has to be larger in size than ε₂ in both, and no such range is 0.05 eV wide. Within that stretch it comes nearest at 2.76 eV, where ε is −3.5 + 11i across c and 4.9 + 14i along c."]}, "run_times": {"this_property": ["r²SCAN single point with independent-particle optics (8 atoms, 578 k-points, 289-point k-mesh for the optics, 126 bands, k·p interpolation between the k-points): 71 s on 4 vCPUs (AMD EPYC)."]}}